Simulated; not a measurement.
{"formula": "PtSnTe", "space_group": "P2_13", "property": "electric field gradients and quadrupole couplings", "method": {"name": "r²SCAN", "program": "dft", "known_error": "In our tests on 74 crystals, 83 quadrupole couplings of various elements lay typically 10% from the measured ones, and within 25% four times in five, though small ones can be far off."}, "notes": ["The gradients are for atoms at rest. Vzz is the tensor's principal value of largest size.", "Spin–orbit coupling is left out, which can move the gradients at and beside Pt, Sn and Te. In our tests it moved some heavy elements' by next to nothing, and Bi's in Bi₂Se₃ by over half."], "caution": "The crystal's structure or ground state is in some doubt; see the notes after the results.", "structure": {"cell": {"a": 6.544}, "sites": [["Pt", "4a", 0.2533, 0.2533, 0.2533], ["Sn", "4a", 0.8761, 0.8761, 0.8761], ["Te", "4a", 0.6231, 0.6231, 0.6231]], "relaxed_in": "r²SCAN", "starting_structure": "a calculated one from the Materials Project"}, "values": {"sites": {"Pt": {"Vzz_1e21_V_per_m2": null}, "Sn": {"Vzz_1e21_V_per_m2": 19.3, "asymmetry": 0.0, "Vzz_axis": "along ⟨111⟩ (towards a neighbouring Te)"}, "Te": {"Vzz_1e21_V_per_m2": -11.5, "asymmetry": 0.0}}}, "ground_state": {"method": "r²SCAN", "program": "dft", "energy_above_hull_meV_per_atom": 14, "magnetic_order": "none"}, "notes_on_the_results": {"notes": ["In 10²¹ V/m², Vzz comes out as −7.75 (asymmetry 0.00) at Pt. That isn't given as a value, since it's what is left of large parts that cancel, on which our codes have disagreed.", "Among the atoms of Sn, Vzz lies along 4 different directions.", "By Löwdin's projections, Sn's p orbital along the axis of Vzz holds 0.66 electrons, and the two across it 0.89 each on average. These counts move charge from anions to cations, so they compare only between sites with like neighbours, and to about 0.03 electron. In our tests such counts followed large changes of a gradient, but not always those of about 10%.", "The remaining notes are on the crystal's structure and ground state.", "The crystal lies 14 meV per atom above another structure of this formula, one built by analogy in space group Pbca.", "Without spin–orbit coupling, a narrow gap in r²SCAN of a compound of Sb, Te, Hg or Tl can be too wide as well as too narrow."]}, "run_times": {"this_property": ["r²SCAN single point with electric field gradients (12 atoms, 128 k-points): 11 s on 4 vCPUs (AMD EPYC).", "r²SCAN single point (12 atoms, 128 k-points): 15 s on 4 vCPUs (AMD EPYC).", "Together these used 1.7 vCPU-minutes."]}}